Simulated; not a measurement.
{"formula": "MnMoO4", "space_group": "P2/c", "property": "surface energy and band edges", "of": {"face": "(1 1 0)", "termination": "2 O, with MnMo at 0.26 Å beneath it as cut"}, "method": {"name": "r²SCAN+U (U = 1.7 eV on Mn and 2.7 eV on Mo) on a slab, with HSE06 for the band edges that are marked so", "program": "dft", "known_error": "Magnets with a gap are untested, and on ten faces of other crystals ionisation energies were on average 0.8 eV too low in r²SCAN and 0.4 eV off in HSE06, and up to 1.7 and 1.1 too low. No slab in those tests had a U."}, "notes": ["The slab was started in the crystal's magnetic order, and no other was tried at the face.", "The band edges are the crystal's own, and leave out the face's states in the gap.", "The moments are sizes, for each element's outermost atoms, however deep those lie. Each is within a sphere whose radius is about 0.4 of its atom's shortest bond, so a change in that bond at the face changes the value by that alone.", "The cut breaks 10.8 Mn–O (2.13 to 2.28 Å) and 10.8 Mo–O (1.89 to 2.18 Å) bonds per nm², for the two new faces together.", "With a U, the d or f electrons at a face may have several states, and no other was sought.", "The slab is bare and stoichiometric. A learned potential (PET-OMat) chose its cut and starting positions, from which r²SCAN+U relaxed it, with its middle held. A reconstruction may have been missed.", "The remaining notes are on the crystal's structure and ground state.", "In our tests on oxides of divalent Mn or Ni, the gap in r²SCAN with a U was mostly too narrow, by up to 1.8 eV.", "r²SCAN+U can choose the wrong magnetic order, or give one to a crystal that really has none."], "caution": "Some of these results are doubtful; see the notes after them.", "structure": {"cell": {"a": 4.803, "b": 5.765, "c": 4.958, "beta": 90.62}, "sites": [["Mn", "2e", 0, 0.1867, 0.25], ["Mo", "2f", 0.5, 0.6864, 0.25], ["O", "4g", 0.248, 0.1242, 0.6015], ["O", "4g", 0.2874, 0.3966, 0.0542]], "relaxed_in": "r²SCAN+U (U = 1.7 eV on Mn and 2.7 eV on Mo)", "starting_structure": "a calculated one from the Materials Project", "slab": {"atoms": 120, "thickness_A": 18.4, "surface_cell": {"a": 4.96, "b": 15.01, "gamma": 89.6}}}, "values": {"surface_energy_J_per_m2": 0.68, "ionisation_energy_eV": 6.92, "electron_affinity_eV": 5.12, "ionisation_energy_hse06_eV": 7.52, "electron_affinity_hse06_eV": 4.99, "gap_at_face_eV": 1.16, "filled_surface_states_above_valence_top_eV": 0.64, "tensile_surface_stress_averaged_over_directions_N_per_m": -0.5, "outer_atoms_move_out_from_slab_middle_A": {"O": {"least": 0.22, "greatest": 0.92}}, "moment_within_spheres_of_topmost_atoms_μB": {"Mn": 4.0}, "their_moment_within_spheres_in_the_crystal_μB": {"Mn": 4.11}}, "ground_state": {"method": "r²SCAN+U", "program": "dft", "energy_above_hull_meV_per_atom": 0, "magnetic_order": "antiferromagnetic"}, "notes_on_the_results": {"notes": ["Relaxing moves O atoms by up to 1.7 Å, so the values are of a face that has rearranged, and may no longer end as it was cut.", "The surface stress isn't converged with thickness: a thinner slab gives -0.8 N/m."]}, "run_times": {"this_property": ["The learned potential PET-OMat, first guess at the structure, which DFT may not use (24 atoms): 8 s on 4 vCPUs (Intel Xeon).", "The learned potential PET-OMat, screening and relaxations of candidate slabs, 4 runs: from 83 s (at most 96 atoms, 1 face) to 6.2 min (at most 200 atoms, 4 faces) on 16 vCPUs (Intel Xeon), summing to 14 min.", "r²SCAN+U relaxation in a fixed cell (48 atoms, 8 k-points, spin-polarised, cell with vacuum, 5 steps): 3.0 min on 4 vCPUs (Intel Xeon Platinum 8488C).", "r²SCAN+U relaxation in a fixed cell, 7 runs (spin-polarised, cell with vacuum): from 56 s (72 atoms, 6 k-points, 8 steps) to 7.2 min (120 atoms, 6 k-points, 21 steps) on 16 vCPUs, summing to 22 min.", "r²SCAN+U single point, 10 runs (spin-polarised, cell with vacuum): from 21 s (48 atoms, 6 k-points) to 3.8 min (120 atoms, 10 k-points) on 16 vCPUs (AMD EPYC), summing to 11 min.", "r²SCAN+U single point, 3 runs (24 atoms, spin-polarised): from 20 s (60 k-points) to 79 s (70 k-points) on 4 vCPUs, summing to 2.8 min.", "r²SCAN+U single point, 2 runs (72 atoms, spin-polarised, cell with vacuum): 4 s (12 k-points) and 6 s (10 k-points) on one H100 GPU.", "r²SCAN+U single point with band energies, 4 runs (bands at 22 k-points, spin-polarised, cell with vacuum): from 94 s (72 atoms, 15 k-points) to 9.3 min (120 atoms, 10 k-points) on 16 vCPUs (AMD EPYC), summing to 21 min.", "r²SCAN+U single point with band energies (24 atoms, 30 k-points, bands at 1 k-point, spin-polarised): 23 s on 4 vCPUs (AMD EPYC).", "HSE06 single point with band energies (24 atoms, 30 k-points, bands at 3 k-points, spin-polarised): 2.1 min on 16 vCPUs (AMD EPYC).", "HSE06 single point, 2 runs (spin-polarised, cell with vacuum): 41 min (48 atoms, 6 k-points) and 49 min (72 atoms, 3 k-points) on 16 vCPUs (AMD EPYC).", "HSE06 single point (72 atoms, 6 k-points, spin-polarised, cell with vacuum): 63 min on 32 vCPUs (AMD EPYC).", "HSE06 single point, unfinished (72 atoms, 6 k-points, spin-polarised, cell with vacuum): 5.0 h on 16 vCPUs (AMD EPYC).", "Together these used 157 vCPU-hours and 10 s of an H100.", "These runs were for 4 cuts of its faces together."]}}